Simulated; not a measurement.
{"formula": "Na4Ce3PaSe8", "space_group": "R-3m", "property": "electric field gradients and quadrupole couplings", "method": {"name": "r²SCAN+rVV10", "program": "dft", "known_error": "These runs use the DFT code's usual PAW data, as the ground state did."}, "notes": ["The gradients are for atoms at rest. Vzz is the tensor's principal value of largest size. A coupling is the size of eQVzz/h, for the isotope's tabulated quadrupole moment Q (Stone, IAEA, INDC(NDS)-0833, 2021). A site's number counts its element's sites in the structure's order.", "Spin–orbit coupling is left out, which can move the gradients at and beside Ce and Pa. In our tests it moved some heavy elements' by next to nothing, and Bi's in Bi₂Se₃ by over half.", "The remaining notes are on the crystal's structure and ground state.", "Few compounds of Pa have been made, so a missing competing phase is likelier than usual.", "r²SCAN leaves the 4f electron of trivalent Ce at the Fermi level, which can make an insulator a metal. A partly filled 4f shell has several states in r²SCAN, and a calculation can end in one that is up to 0.1 eV per atom above the lowest.", "A partly filled 5f shell has several states in r²SCAN, and a calculation can end in one that is up to 0.1 eV per atom above the lowest, with another gap and another ranking of the magnetic orders.", "r²SCAN+rVV10 can give a metal moments that are too large, or that the real one lacks, and can choose the wrong order."], "caution": "Some of these results are doubtful; see the notes after them.", "values": {"sites": {"Na1": {"Vzz_1e21_V_per_m2": -0.02}, "Na2": {"Vzz_1e21_V_per_m2": 0.09, "asymmetry": 0.63, "Vzz_axis": "at right angles to c", "isotope": "23Na", "quadrupole_coupling_size_MHz": 0.223, "highest_NQR_line_MHz": 0.119}, "Ce": {"Vzz_1e21_V_per_m2": null}, "Pa": {"Vzz_1e21_V_per_m2": null}, "Se1": {"Vzz_1e21_V_per_m2": 0.36, "asymmetry": 0.01}, "Se2": {"Vzz_1e21_V_per_m2": 0.71, "asymmetry": 0.75}}}, "structure": {"cell": {"a": 8.543, "c": 20.585}, "sites": [["Na", "3a", 0, 0, 0], ["Na", "9e", 0.5, 0, 0], ["Ce", "9d", 0.5, 0, 0.5], ["Pa", "3b", 0, 0, 0.5], ["Se", "6c", 0, 0, 0.2475], ["Se", "18h", 0.163, 0.837, 0.5802]], "relaxed_in": "r²SCAN+rVV10", "starting_structure": "a calculated one from the Alexandria database"}, "ground_state": {"method": "r²SCAN+rVV10", "program": "dft", "energy_above_hull_meV_per_atom": 19, "magnetic_order": "ferromagnetic"}, "notes_on_the_results": {"notes": ["In 10²¹ V/m², Vzz comes out as +3.29 (asymmetry 0.19) at Ce and −8.87 (asymmetry 0.73) at Pa. That isn't given as a value, since the f shell may be partly filled, and this calculation can't be relied on for which of its orbitals are filled.", "At Se1 and Se2, a coarser mesh of k-points may change the gradient by up to a quarter, or by 0.04 × 10²¹ V/m² where it is small.", "At Na1 the asymmetry comes out as 0.18, with Vzz at 16° to its shortest bond (to Se), and 23Na's coupling and highest NQR line as 0.059 and 0.029 MHz. Only Vzz is given as a value, and it shows only that the gradient is near zero, since in a metal so small a one may be mostly the k-mesh's noise.", "The gradients are those of the magnetic state, whose order, uneven filling of the orbitals or slight distortion can give a site a gradient or an asymmetry that the structure's symmetry forbids. Where it makes a site's atoms differ, the largest is given. Vzz runs from +0.059 to +0.089 at Na2, from +2.72 to +3.29 at Ce and from +0.57 to +0.71 at Se2. An NQR line leaves out the hyperfine field of that order, which would split it.", "The remaining notes are on the crystal's structure and ground state.", "The ground state's moments on protactinium are the spins alone, without the orbital moments that spin–orbit coupling brings. The real moments on protactinium, and their order, may be quite different, or they may vanish.", "The ground state's Fermi level lies about 0.4 eV above a gap of about 0.3 eV, with 2 electrons between them for every 16 atoms. r²SCAN puts the filled 5f levels of protactinium too high and the empty ones too low, which can close a gap, and then makes its magnetic order unreliable."]}, "run_times": {"this_property": ["r²SCAN+rVV10 single point with electric field gradients (16 atoms, 480 k-points, spin-polarised): 3.9 min on 16 vCPUs (Intel Xeon).", "r²SCAN+rVV10 single point with electric field gradients on a coarser k-mesh as a check (16 atoms, 192 k-points, spin-polarised): 4.0 min on 16 vCPUs (Intel Xeon).", "Together these used 2.1 vCPU-hours."]}}